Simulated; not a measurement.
{"formula": "Tl3Sc2UTe6", "space_group": "C2/m", "property": "electric field gradients and quadrupole couplings", "method": {"name": "r²SCAN+rVV10", "program": "dft", "known_error": "In our tests on 74 crystals, none a known magnet or with a U, 83 quadrupole couplings lay typically 10% from the measured ones, but small ones can be far off, and in four salts with nearly degenerate d orbitals Fe's Mössbauer splittings were mostly 1.6 to 3 times too large."}, "notes": ["The gradients are for atoms at rest. Vzz is the tensor's principal value of largest size. A coupling is the size of eQVzz/h, for the isotope's tabulated quadrupole moment Q (Stone, IAEA, INDC(NDS)-0833, 2021). A site's number counts its element's sites in the structure's order.", "Spin–orbit coupling is left out, which can move the gradients at and beside Tl, U and Te. In our tests it moved some heavy elements' by next to nothing, and Bi's in Bi₂Se₃ by over half.", "We haven't compared a gradient at Tl1 and Tl2 with measurement, so the known error doesn't cover it.", "The gradients are those of the magnetic state, whose order, uneven filling of the orbitals or slight distortion can give a site a gradient or an asymmetry that the structure's symmetry forbids. Where it makes a site's atoms differ, the largest is given. An NQR line leaves out the hyperfine field of that order, which would split it.", "The remaining notes are on the crystal's structure and ground state.", "A partly filled 5f shell has several states in r²SCAN, and a calculation can end in one that is up to 0.1 eV per atom above the lowest, with another gap and another ranking of the magnetic orders.", "The ground state's moments on uranium are the spins alone, without the orbital moments that spin–orbit coupling brings. The real moments on uranium, and their order, may be quite different, or they may vanish.", "With moments on an open 5f shell, the gap in r²SCAN+rVV10 was typically one to two thirds of HSE06's in our tests, both without spin–orbit coupling, which may narrow them.", "With spin–orbit coupling a gap in r²SCAN+rVV10 is usually too narrow, so it needn't be nearer the real one than the gap without.", "r²SCAN+rVV10 can choose the wrong magnetic order, or give one to a crystal that really has none."], "caution": "The crystal's structure or ground state is in some doubt; see the notes after the results.", "values": {"sites": {"Tl1": {"Vzz_1e21_V_per_m2": -7.41, "asymmetry": 0.04}, "Tl2": {"Vzz_1e21_V_per_m2": -4.61, "asymmetry": 0.65}, "Sc": {"Vzz_1e21_V_per_m2": -0.42, "asymmetry": 0.76, "Vzz_axis": "at 50° to its shortest bond (to Te)", "isotope": "45Sc", "quadrupole_coupling_size_MHz": 2.25, "highest_NQR_line_MHz": 0.452}, "U": {"Vzz_1e21_V_per_m2": null}, "Te1": {"Vzz_1e21_V_per_m2": -5.52, "asymmetry": 0.66}, "Te2": {"Vzz_1e21_V_per_m2": -5.6, "asymmetry": 0.76}}}, "structure": {"cell": {"a": 7.5, "b": 12.96, "c": 8.446, "beta": 107.2}, "sites": [["Tl", "2a", 0, 0, 0], ["Tl", "4g", 0, 0.3406, 0], ["Sc", "4h", 0, 0.1677, 0.5], ["U", "2d", 0, 0.5, 0.5], ["Te", "4i", 0.2166, 0, 0.7058], ["Te", "8j", 0.2464, 0.3244, 0.7119]], "relaxed_in": "r²SCAN+rVV10", "starting_structure": "a calculated one from the Alexandria database"}, "ground_state": {"method": "r²SCAN+rVV10", "program": "dft", "energy_above_hull_meV_per_atom": 10, "magnetic_order": "antiferromagnetic"}, "notes_on_the_results": {"notes": ["In 10²¹ V/m², Vzz comes out as +3.29 (asymmetry 0.80) at U. That isn't given as a value, since the f shell may be partly filled, and this calculation can't be relied on for which of its orbitals are filled.", "The remaining notes are on the crystal's structure and ground state.", "The ground state's band edges weren't searched for again with spin–orbit coupling, so its gap with that may be too wide."]}, "run_times": {"this_property": ["r²SCAN+rVV10 single point with electric field gradients (24 atoms, 48 k-points, spin-polarised): 18 min on 16 vCPUs (Intel Xeon)."]}}